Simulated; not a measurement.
{"formula": "ZrMo2", "space_group": "Fd-3m", "property": "Raman spectrum", "method": {"name": "harmonic modes at Γ, from force constants by perturbation theory in r²SCAN", "program": "The DFT code, with our own scripts for the modes and their symmetries", "known_error": "In our tests on 8 metals, half of 23 measured Raman lines were met within 2.1%, but three were 13 to 15% off."}, "notes": ["The lines' areas aren't calculated.", "The k-points can move a metal's low modes far: in our tests a denser mesh raised one by half in one metal, and made a large imaginary one real in another."], "caution": "Some of these results are doubtful; see the notes after them.", "values": {"lines_allowed_by_symmetry": 1, "strongest_line_cm-1": 195, "strongest_line_percent_of_area": null, "strongest_line_efficiency_1e-9_per_cm_per_sr": null, "total_efficiency_1e-9_per_cm_per_sr": null, "lines": [{"frequency_cm-1": 195, "symmetry": "T2g", "kinetic_energy_and_motion": "Zr 100%"}], "optical_modes_by_where_symmetry_allows_them": {"Raman": "T2g", "infrared": "2T1u", "neither Raman nor infrared": "A2u + Eu + T2u"}}, "structure": {"origin_choice": 2, "cell": {"a": 7.597}, "sites": [["Zr", "8a", 0.125, 0.125, 0.125], ["Mo", "16d", 0.5, 0.5, 0.5]], "relaxed_in": "r²SCAN", "starting_structure": "a measured one from the Crystallography Open Database"}, "ground_state": {"method": "r²SCAN", "program": "dft", "energy_above_hull_meV_per_atom": 0, "magnetic_order": "none"}, "notes_on_the_results": {"notes": ["In r²SCAN the crystal has no gap, so any laser would be in resonance.", "A separate calculation of its harmonic spectrum, by frozen waves, found no imaginary mode at its own wavevectors.", "The remaining notes are on the crystal's structure and ground state.", "Learned potentials relaxed some other structures of this formula and put them higher, and DFT didn't calculate them, so one may still be lower."]}, "run_times": {"this_property": ["r²SCAN DFPT Γ-point phonons with their ground state (6 atoms, 9×9×9 k-mesh): 81 s on 16 vCPUs (AMD EPYC)."]}}